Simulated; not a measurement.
{"formula": "C10H9BrN2O3", "space_group": "P-1", "property": "Bader charges", "method": {"name": "r²SCAN+rVV10, with Bader's analysis of the density", "program": "our DFT code", "known_error": "In our tests on over 100 crystals, our DFT code's and VASP's mean charges of an element differed by 0.01 e in the median, and by about 0.3 e at most, in perchlorates, where our DFT code's match a calculation with all the electrons."}, "notes": ["Sites are numbered by element in the order of the structure's list, and are given only where an element's atoms differ by 0.05 e or more.", "A Bader charge is not an oxidation state: in a salt it's usually smaller, and in an alloy it also counts how the atoms share the space.", "Our own script averages the atoms' charges, and gives any maximum of the density on a bond between two like atoms of a non-metal or metalloid to those atoms.", "The remaining notes are on the crystal's structure and ground state.", "In a crystal of molecules, the gap in r²SCAN+rVV10 was typically 35 to 45% narrower than by G₀W₀ in our tests."], "structure": {"cell": {"a": 6.954, "b": 6.807, "c": 11.019, "alpha": 77.06, "beta": 86.83, "gamma": 78.32}, "sites": [["C", "2i", 0.01, 0.2466, 0.0521], ["C", "2i", 0.0559, 0.7132, 0.7368], ["C", "2i", 0.0771, 0.2419, 0.1698], ["C", "2i", 0.0893, 0.7432, 0.3766], ["C", "2i", 0.1269, 0.1865, 0.6399], ["C", "2i", 0.1907, 0.7047, 0.9732], ["C", "2i", 0.2155, 0.17, 0.7596], ["C", "2i", 0.2551, 0.6635, 0.7629], ["C", "2i", 0.3232, 0.6596, 0.8801], ["C", "2i", 0.4305, 0.1083, 0.7756], ["H", "2i", 0.0023, 0.7202, 0.6451], ["H", "2i", 0.1182, 0.5813, 0.4254], ["H", "2i", 0.1408, 0.831, 0.4352], ["H", "2i", 0.1708, 0.7565, 0.2893], ["H", "2i", 0.2324, 0.1991, 0.1902], ["H", "2i", 0.2422, 0.7064, 0.0638], ["H", "2i", 0.296, 0.1533, 0.981], ["H", "2i", 0.4795, 0.6231, 0.898], ["H", "2i", 0.4381, 0.0764, 0.6097], ["O", "2i", 0.2315, 0.1444, 0.5501], ["O", "2i", 0.4662, 0.9453, 0.3199], ["O", "2i", 0.4892, 0.8954, 0.1271], ["N", "2i", 0.0914, 0.2135, 0.8493], ["N", "2i", 0.149, 0.2018, 0.9603], ["Br", "2i", 0.4413, 0.6016, 0.638]], "relaxed_in": "r²SCAN+rVV10", "starting_structure": "a measured one from the Crystallography Open Database"}, "values": {"mean_charges_e": {"C": 0.34, "H": 0.2, "O": -1.22, "N": -0.69, "Br": -0.06}, "charges_of_unlike_sites_e": {"C1": 0.37, "C2": 0.02, "C3": 0.0, "C4": -0.05, "C5": 0.93, "C6": 0.0, "C7": 0.54, "C8": -0.12, "C9": 0.01, "C10": 1.66, "H1": 0.1, "H2": 0.05, "H3": 0.08, "H4": 0.08, "H5": 0.1, "H6": 0.11, "H7": 0.52, "H8": 0.07, "H9": 0.65, "N1": -0.64, "N2": -0.75}, "mean_basin_volumes_Å3": {"C": 9.1, "H": 5.4, "O": 16.9, "N": 12.0, "Br": 33.9}}, "ground_state": {"method": "r²SCAN+rVV10", "program": "our DFT code", "energy_above_hull_meV_per_atom": 301, "magnetic_order": "none"}, "notes_on_the_results": {"notes": ["The remaining notes are on the crystal's structure and ground state.", "Its volume ends 8% smaller than in the measured structure from which it began. The calculation leaves out thermal and zero-point expansion."]}, "run_times": {"this_property": ["Our DFT code, r²SCAN+rVV10 single point with Bader charges (50 atoms, 90 k-points): 44 s on 16 vCPUs (Intel Xeon)."]}}